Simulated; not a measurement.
{"formula": "WB2", "space_group": "P6_3/mmc", "property": "dilute substitutional solute", "of": {"solute": "V", "on_the_site_of": "W"}, "method": {"name": "r²SCAN supercell, relaxed in a fixed cell and corrected for its strain", "program": "dft", "known_error": "In pure non-magnetic metals, plain r²SCAN missed 22 measured heats of solution by 0.13 eV on average and up to 0.5, 32 changes of volume by 0.6 Å³ and up to 3.8, with transition metals' the worst, and 18 bindings with a vacancy by 0.07 eV and up to 0.2, and all three heats at saturation were 0.3 to 0.7 eV too high; no compound was checked."}, "notes": ["One atom of V took the place of one of W in a supercell of 108 atoms that repeats every 9.0 Å, and the atoms were relaxed in the fixed cell.", "The values leave out spin–orbit coupling.", "The remaining notes are on the crystal's structure and ground state.", "A real form can lie above another if it is made at high pressure or temperature. DFT can also misrank two forms, as r²SCAN puts rutile above anatase, and hcp Co above bcc."], "values": {"replaces": "W", "heat_of_solution_from_its_element_eV": -1.84, "chemical_potential_of_the_replaced_atom_for_that_heat_from_its_element_eV": -0.51, "heat_of_solution_at_saturation_eV": -0.01, "change_of_volume_Å3_per_solute_atom": -2.4}, "structure": {"cell": {"a": 3.01, "c": 13.971}, "sites": [["W", "4f", "1/3", "2/3", 0.6354], ["B", "2b", 0, 0, 0.25], ["B", "2c", "1/3", "2/3", 0.25], ["B", "4f", "1/3", "2/3", 0.0232]], "relaxed_in": "r²SCAN", "starting_structure": "a measured one from the Crystallography Open Database"}, "ground_state": {"method": "r²SCAN", "program": "dft", "energy_above_hull_meV_per_atom": 34, "magnetic_order": "none"}, "notes_on_the_results": {"notes": ["Its heat of solution on W is −1.84 eV, counted from bcc V (space group Im-3m), so dissolving it gives off heat. That is for the growth of the host that favours the solute most, with a chemical potential, counted from the element at 0 K, of −0.51 eV for W, in equilibrium with solid WB₃ (structure by analogy) and solid WB from the Materials Project. At saturation the heat on W is −0.01 eV, with chemical potentials, counted from the elements at 0 K, of −1.83 eV for V and −0.51 eV for W, in equilibrium with solid WB₃ (structure by analogy), solid WB from the Materials Project and solid VB₂ from the Materials Project. That heat depends on how stable solid WB₃ really is, for which only a predicted structure was used. With little or no cost even then, it may dissolve far beyond the dilute limit, or form a compound that isn't listed. The other elements' sites weren't calculated, and may be cheaper.", "Relaxing moves the nearest atoms: 10 B by 0.03 Å inwards on average. The V stays on the site, and as nearest neighbours has 10 B at 2.18 to 2.33 Å. By the cell's stress and the host's bulk modulus, each atom of V would shrink the crystal by 2.4 Å³, or 26% of a mean atom's volume. The V has next to no moment.", "No site between the atoms was calculated. The cell was relaxed again after the V had been pushed 0.3 Å off its place, so that no symmetry could hold it. That gained no more than 0.02 eV. A lower form may still have been missed. Zero-point motion and the entropy of vibrations are left out.", "The remaining notes are on the crystal's structure and ground state.", "The crystal lies 34 meV per atom above another structure of this formula, one from our own calculations in space group P6_3/mmc too but with its atoms arranged differently."]}, "run_times": {"this_property": ["Choice of a supercell: 2 s on 16 vCPUs (AMD EPYC).", "r²SCAN single point (12 atoms, 2,205 k-points): 9 s on 16 vCPUs (AMD EPYC).", "r²SCAN single point, 4 runs: from 7 s (12 atoms, 2,205 k-points) to 2.6 min (108 atoms, 245 k-points) on 16 vCPUs (AMD EPYC), summing to 3.8 min.", "r²SCAN relaxation in a fixed cell, 5 runs (108 atoms, 18 k-points): from 32 s (4 steps) to 97 s (spin-polarised, 5 steps) on 16 vCPUs (AMD EPYC), summing to 5.7 min.", "Together these used 2.6 vCPU-hours.", "Its runs, timed or not, include those on the perfect crystal, but not any shared ones behind its elements' energies and its competing phases."]}}